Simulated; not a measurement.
{"material": "amorphous SiO₂/largely crystalline HfO₂ with an oxide layer of 75% Ca and 25% Ti", "family": "dipole layers between amorphous silica and largely crystalline hafnia", "design": {"dopant": "Ti", "codopant": "Ca", "share": 75}, "added_cations_1e14_per_cm2": {"Ca": 5.44, "Ti": 1.81}, "method": "Learned potentials made this structure. NEP89 quenched the two films, and PET-MAD relaxed them, and then, with every mass set to 25 u, melted the middle of the stack at 5000 K, held it at 3200 K for 4.5 ps, cooled it to 1400 K in 9 ps and then to 100 K, and relaxed it. r²SCAN at 500 eV (PAW, Γ point, dipole correction) then relaxed it for up to 12 steps, towards 0.12 eV/Å. Atoms tagged 0 stayed where the potentials put them, and those tagged 2 moved as one body. The undoped stacks' and crystalline oxides' values were calculated beforehand in the DFT code, with the same PAW files. A threshold shift is the vacuum step of a blank, which is the same stack with a layer of HfO₂, less this stack's.", "check_against_measurements": "This method missed its check: for six elements, differences between mean shifts were 0.32 V off, where 0.25 was allowed and predicting no change gives 0.44. That supports a large change's direction, and not its size. The other quantities are unchecked. No measured shift was compared for Ca. Measured with Ti alone, in other stacks: about +0.25 V for 1 nm of its oxide (Maeng et al., Applied Physics Letters 96, 082905, 2010).", "limits": "There is no silicon channel, gate metal or fixed charge, and the layer was put at the interface by hand. The potentials have no explicit long-range electrostatics. PET-MAD's energies favour large dipoles more than r²SCAN's do, so it probably exaggerates differences between layers. The slab's free faces can set its gap. The melt's height is fixed by an assumed volume for each oxide, which the added thickness mostly repeats.", "note": "This is one small glass. Its step scatters from glass to glass by 0.6 to 1.2 V, depending on the layer, so only the mean of many is a prediction. A state's shares are as the DFT code divides it among the atoms, and another division would give other shares.", "zero_of_the_shifts": "The blank only adds HfO₂ to HfO₂, which should shift nothing, yet its vacuum step lies 0.26 ± 0.05 V from that of the stack with no layer, for an unknown cause. So the zero of these shifts is unsure by about that much, and those from the blank were mostly more negative than the measured ones.", "threshold_shift_of_all_cells_V": {"mean": -0.563, "standard_error": 0.072, "cells": 128, "mean_from_the_stack_with_no_layer": -0.298}, "r2SCAN": {"vacuum_step_hafnia_less_silica_eV": -2.145, "slab_gap_eV": 2.475, "highest_filled_state_shares": {"O": 0.95, "Si": 0.03, "Hf": 0.0, "Ti": 0.0, "Ca": 0.01}, "lowest_empty_state_shares": {"O": 0.2, "Si": 0.0, "Hf": 0.05, "Ti": 0.75, "Ca": 0.0}, "threshold_shift_V": 0.316, "largest_force_left_eV_per_angstrom": 0.282, "dopants": {"Ca": {"effective_coordination_number": 5.18, "oxygen_bond_angstrom": 2.364, "share_of_its_oxygens_on_Si": 0.52, "share_of_its_oxygens_on_Hf": 0.62}, "Ti": {"effective_coordination_number": 5.08, "oxygen_bond_angstrom": 1.927, "share_of_its_oxygens_on_Si": 0.18, "share_of_its_oxygens_on_Hf": 0.91}}, "Si_O_Si_bridges": 41, "oxygens_on_one_Si": 15, "O_O_bonds": 0}, "structure_from_the_learned_potentials": {"cell_angstrom": [10.5, 10.5, 29.0], "elements": "O O Si O O Si O O O O Si Si O Si O O Si Si Si O Si O O O Si Si O O O O Si Si O O O O Si O O O O O Si O Si Si O Si O O O O Si O O O O O O O O Si O Si Si Si O O Si O O O O O Hf O O O O O O Hf Hf Hf Hf O Hf Hf O O O O O O O Hf O Hf O O O O O O Hf O Hf Hf O O Hf O Hf O O O O O Hf Hf Hf O O Hf O O O Hf O O O Hf Hf O O Hf O O O O Hf Hf O O O Ti Ca Ti O O Ca O O O O Ca Ca Ca O O Ca O", "tags": "100111001101111001110010100101000110100000010100001100010110011111110101211221212111122111112222212112211222112221221111111122221112212212112222111111111111111111", "positions_angstrom": [[6.75, 5.111, 11.422], [4.109, 6.675, 7.549], [1.584, 4.051, 8.072], [8.154, 8.7, 14.066], [8.599, 8.044, 11.812], [9.636, 7.164, 10.91], [2.352, 7.379, 5.795], [8.678, 5.124, 7.689], [4.754, 0.371, 10.686], [1.223, 2.314, 11.872], [1.629, 8.667, 6.516], [1.425, 7.546, 15.506], [10.333, 0.03, 13.742], [1.872, 8.382, 9.74], [4.053, 9.605, 12.922], [1.655, 8.47, 8.142], [7.398, 9.168, 8.605], [0.24, 5.652, 13.436], [7.17, 8.858, 11.6], [1.078, 8.99, 15.993], [3.836, 0.393, 6.374], [2.869, 3.189, 7.604], [1.616, 4.759, 13.509], [0.127, 3.354, 7.908], [3.211, 4.604, 13.176], [7.943, 5.652, 6.325], [7.91, 9.407, 5.505], [0.321, 8.095, 10.316], [6.96, 10.434, 7.685], [2.914, 7.368, 10.331], [5.672, 6.67, 7.968], [6.789, 10.482, 6.064], [5.194, 10.15, 5.824], [2.964, 2.006, 9.94], [4.942, 1.511, 13.261], [5.534, 3.272, 6.73], [4.079, 2.104, 14.559], [0.074, 8.82, 6.028], [6.182, 8.06, 8.664], [6.534, 6.389, 6.637], [7.602, 4.289, 5.452], [2.514, 9.981, 6.122], [3.943, 3.288, 6.374], [2.38, 9.963, 10.052], [9.007, 8.393, 6.231], [8.96, 10.084, 14.434], [3.984, 0.674, 7.979], [2.973, 6.073, 6.543], [8.116, 2.613, 7.355], [3.692, 1.853, 5.62], [3.302, 3.984, 11.661], [1.665, 4.17, 9.709], [9.042, 3.619, 8.203], [3.614, 4.779, 5.72], [7.008, 1.477, 5.42], [3.947, 3.73, 14.295], [8.846, 6.849, 5.678], [9.574, 4.64, 13.974], [8.584, 6.367, 9.926], [8.65, 8.45, 7.829], [5.913, 5.393, 8.936], [3.539, 0.562, 9.595], [6.012, 7.754, 11.949], [2.169, 3.074, 10.843], [5.103, 0.212, 12.298], [7.459, 5.144, 10.013], [6.638, 10.2, 12.359], [8.326, 3.77, 9.672], [7.038, 2.917, 6.189], [7.558, 9.528, 10.137], [1.665, 5.462, 7.294], [6.163, 3.552, 18.605], [0.409, 6.01, 23.574], [8.687, 1.16, 17.68], [2.72, 4.41, 19.426], [8.049, 7.751, 21.565], [5.328, 0.756, 21.76], [2.952, 7.537, 14.906], [8.093, 2.499, 23.52], [3.808, 0.659, 17.906], [0.403, 2.51, 23.579], [4.495, 7.778, 13.749], [2.845, 7.807, 19.449], [10.481, 5.979, 18.21], [7.618, 8.053, 15.976], [0.402, 9.512, 23.58], [6.801, 4.25, 23.147], [7.878, 7.747, 19.391], [9.159, 9.591, 19.844], [3.984, 5.954, 19.887], [1.556, 9.289, 19.257], [6.724, 6.075, 19.549], [8.049, 4.248, 21.562], [8.093, 9.496, 23.526], [5.328, 4.255, 21.757], [1.551, 7.761, 23.151], [0.078, 0.758, 21.763], [2.571, 0.534, 19.44], [2.799, 7.767, 21.564], [3.747, 4.024, 17.727], [8.154, 6.097, 15.645], [8.049, 0.747, 21.567], [5.328, 7.759, 21.759], [8.953, 2.534, 19.861], [7.161, 1.152, 16.165], [0.076, 7.76, 21.764], [4.213, 2.506, 22.046], [6.799, 7.751, 23.15], [3.983, 7.953, 17.846], [3.675, 2.495, 19.798], [1.549, 0.76, 23.154], [8.098, 5.995, 23.52], [9.464, 2.505, 22.049], [6.228, 1.064, 18.262], [5.652, 2.504, 23.574], [2.844, 9.512, 23.525], [0.991, 1.253, 18.458], [10.197, 3.066, 16.076], [7.73, 4.408, 19.494], [10.161, 2.601, 18.001], [5.278, 9.535, 18.041], [2.594, 1.497, 14.489], [0.888, 4.046, 18.685], [7.858, 0.624, 19.488], [2.8, 4.258, 21.561], [2.849, 6.01, 23.515], [2.847, 2.514, 23.523], [9.466, 6.004, 22.048], [10.264, 6.049, 11.925], [9.215, 7.592, 17.84], [5.022, 2.002, 15.95], [9.462, 9.507, 22.052], [6.798, 0.75, 23.152], [5.987, 7.317, 14.872], [5.656, 6.004, 23.571], [4.216, 6.007, 22.043], [9.248, 6.001, 19.954], [0.078, 4.255, 21.763], [1.521, 6.286, 19.438], [6.168, 9.851, 16.218], [1.554, 4.258, 23.149], [4.212, 9.508, 22.05], [5.651, 9.504, 23.578], [2.799, 0.764, 21.568], [7.415, 3.235, 15.784], [8.748, 4.335, 15.77], [0.392, 2.408, 14.01], [4.75, 2.448, 17.956], [8.033, 0.944, 14.42], [8.942, 4.509, 17.801], [7.526, 6.304, 13.262], [4.019, 5.986, 12.979], [4.032, 9.534, 19.967], [6.597, 7.817, 17.72], [1.13, 6.399, 16.652], [10.448, 9.684, 17.688], [1.859, 0.004, 12.913], [4.555, 5.993, 10.799], [6.666, 9.45, 19.569], [8.843, 9.765, 16.082], [5.213, 5.951, 17.806], [0.463, 7.027, 14.233]]}, "structure_after_r2SCAN": {"cell_angstrom": [10.5, 10.5, 29.0], "elements": "O O Si O O Si O O O O Si Si O Si O O Si Si Si O Si O O O Si Si O O O O Si Si O O O O Si O O O O O Si O Si Si O Si O O O O Si O O O O O O O O Si O Si Si Si O O Si O O O O O Hf O O O O O O Hf Hf Hf Hf O Hf Hf O O O O O O O Hf O Hf O O O O O O Hf O Hf Hf O O Hf O Hf O O O O O Hf Hf Hf O O Hf O O O Hf O O O Hf Hf O O Hf O O O O Hf Hf O O O Ti Ca Ti O O Ca O O O O Ca Ca Ca O O Ca O", "tags": "100111001101111001110010100101000110100000010100001100010110011111110101211221212111122111112222212112211222112221221111111122221112212212112222111111111111111111", "positions_angstrom": [[6.722, 5.283, 11.367], [4.109, 6.675, 7.549], [1.584, 4.051, 8.072], [8.081, 9.48, 13.553], [8.615, 7.958, 11.872], [9.574, 7.314, 10.725], [2.352, 7.379, 5.795], [8.678, 5.124, 7.689], [4.558, 0.365, 10.66], [1.556, 2.674, 11.927], [1.629, 8.667, 6.516], [1.454, 7.911, 15.116], [10.302, 0.778, 13.482], [1.723, 8.681, 9.738], [4.12, 9.941, 13.072], [1.655, 8.47, 8.142], [7.398, 9.168, 8.605], [0.392, 6.1, 13.04], [7.37, 9.168, 11.848], [1.22, 9.442, 15.473], [3.836, 0.393, 6.374], [2.869, 3.189, 7.604], [1.732, 5.198, 13.285], [0.127, 3.354, 7.908], [3.318, 5.013, 12.936], [7.943, 5.652, 6.325], [7.91, 9.407, 5.505], [0.136, 8.403, 10.173], [6.96, 10.434, 7.685], [2.795, 7.807, 10.517], [5.672, 6.67, 7.968], [6.789, 10.482, 6.064], [5.194, 10.15, 5.824], [3.17, 2.254, 9.899], [4.859, 1.873, 13.099], [5.534, 3.272, 6.73], [4.1, 2.538, 14.411], [0.074, 8.82, 6.028], [6.182, 8.06, 8.664], [6.534, 6.389, 6.637], [7.602, 4.289, 5.452], [2.514, 9.981, 6.122], [3.943, 3.288, 6.374], [2.124, 10.298, 9.846], [9.007, 8.393, 6.231], [8.906, 10.826, 14.079], [3.984, 0.674, 7.979], [2.973, 6.073, 6.543], [8.116, 2.613, 7.355], [3.692, 1.853, 5.62], [3.48, 4.427, 11.432], [1.672, 4.298, 9.668], [9.042, 3.619, 8.203], [3.614, 4.779, 5.72], [7.008, 1.477, 5.42], [3.964, 4.126, 14.085], [8.846, 6.849, 5.678], [9.694, 5.203, 13.714], [8.501, 6.478, 9.807], [8.65, 8.45, 7.829], [5.913, 5.393, 8.936], [3.436, 0.724, 9.543], [6.108, 8.106, 12.164], [2.389, 3.344, 10.777], [5.048, 0.505, 12.204], [7.43, 5.21, 9.954], [6.599, 10.646, 12.092], [8.317, 3.827, 9.675], [7.038, 2.917, 6.189], [7.665, 9.462, 10.169], [1.665, 5.462, 7.294], [6.228, 4.333, 18.291], [0.411, 6.793, 23.31], [8.767, 1.837, 17.365], [2.786, 5.192, 19.137], [8.051, 8.534, 21.301], [5.33, 1.539, 21.496], [3.051, 7.737, 14.889], [8.095, 3.282, 23.255], [3.881, 1.416, 17.651], [0.405, 3.293, 23.315], [4.606, 8.11, 13.728], [2.984, 8.584, 19.172], [10.493, 6.693, 17.955], [7.747, 8.685, 15.694], [0.404, 10.296, 23.316], [6.803, 5.034, 22.882], [7.976, 8.532, 19.12], [9.228, 10.35, 19.598], [4.043, 6.732, 19.639], [1.67, 10.025, 18.854], [6.788, 6.86, 19.227], [8.051, 5.032, 21.297], [8.095, 10.279, 23.261], [5.33, 5.039, 21.492], [1.553, 8.544, 22.887], [0.08, 1.541, 21.499], [2.63, 1.282, 19.16], [2.801, 8.55, 21.3], [3.795, 4.781, 17.451], [8.448, 6.843, 15.351], [8.051, 1.531, 21.303], [5.33, 8.542, 21.494], [8.972, 3.279, 19.594], [7.156, 2.005, 15.913], [0.078, 8.544, 21.5], [4.215, 3.29, 21.782], [6.801, 8.534, 22.886], [4.127, 8.736, 17.578], [3.743, 3.269, 19.53], [1.551, 1.544, 22.89], [8.1, 6.778, 23.256], [9.466, 3.288, 21.784], [6.295, 1.852, 18.041], [5.654, 3.287, 23.31], [2.846, 10.295, 23.26], [1.047, 1.958, 18.166], [10.346, 3.754, 15.879], [7.754, 5.183, 19.225], [10.224, 3.318, 17.791], [5.397, 10.326, 17.754], [2.664, 1.895, 14.66], [0.913, 4.764, 18.558], [7.946, 1.373, 19.212], [2.802, 5.042, 21.296], [2.851, 6.794, 23.251], [2.849, 3.297, 23.258], [9.468, 6.788, 21.784], [10.484, 6.2, 11.493], [9.345, 8.368, 17.591], [5.143, 2.676, 15.744], [9.464, 10.291, 21.787], [6.8, 1.534, 22.887], [6.031, 7.745, 14.984], [5.658, 6.788, 23.306], [4.218, 6.791, 21.778], [9.296, 6.774, 19.697], [0.08, 5.039, 21.498], [1.669, 7.08, 18.921], [6.309, 10.632, 15.978], [1.556, 5.041, 22.885], [4.214, 10.291, 21.785], [5.653, 10.287, 23.313], [2.801, 1.548, 21.303], [7.553, 4.067, 15.437], [8.983, 5.053, 15.518], [0.542, 2.978, 13.793], [4.794, 3.212, 17.733], [7.968, 1.654, 14.184], [8.994, 5.215, 17.562], [7.395, 6.326, 13.148], [4.181, 6.369, 12.86], [4.091, 10.32, 19.711], [6.767, 8.609, 17.436], [0.849, 6.828, 16.179], [10.615, 10.384, 17.223], [1.89, 0.089, 13.564], [4.623, 6.58, 10.688], [6.735, 10.214, 19.308], [9.005, 10.295, 15.642], [5.31, 6.759, 17.386], [0.681, 7.563, 13.678]]}, "run_times": ["melt and quench of 2 cells with the learned potential PET-MAD, 64 runs (162 atoms): 3,599 to 6,695 s each on 4 vCPUs (AMD EPYC, Intel Xeon).", "r²SCAN relaxation, 128 runs (162 atoms): 122 to 796 s each on 16 vCPUs (AMD EPYC, Intel Xeon).", "HSE06 single point, 4 runs (162 atoms): 448 to 781 s each on 16 vCPUs (AMD EPYC, Intel Xeon)."]}